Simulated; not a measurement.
{"formula": "Mg3Al2Si3O12", "space_group": "Ia-3d", "property": "point defect", "of": {"defect": "Al vacancy"}, "method": {"name": "HSE06 supercell at one k-point, with the atoms held where r²SCAN left them after a search in PBEsol, and corrected for its size", "program": "VASP 6.6.1, with our DFT code for the band gap and the permittivities, and pydefect 0.10.1 for the correction", "known_error": "This sort of defect wasn't checked systematically, but donors' levels deeper than 0.1 eV were 0.3 eV from measured ones on average, and anion vacancies' 0.5 eV; it binds localised holes less deeply than our study in r²SCAN, by up to 2 eV in the widest gaps."}, "notes": ["VASP then ran HSE06 on six of the defect's structures and on the perfect cell, with the atoms held. Those are the states that were stable in r²SCAN or might become so, and the hybrid hasn't tested any other charge. The valence-band top is the perfect cell's highest level, moved by r²SCAN's step from its k-point to the true top, and the gap of 7.1 eV is HSE06's by our DFT code.", "At a charge of −1 or above, the vacancy's holes can bond the anions around it in many ways. So further starting structures brought those anions together, or moved one towards the empty site. The most promising new structures, if any, were also relaxed in r²SCAN, and count where it finds them clearly lower. A still lower one isn't ruled out.", "Each charge's spin was chosen at a k-point that splits degenerate levels, and in PBEsol unless another came close there, so a higher one may be the true one. Only the nearest neighbours are listed, so longer bonds may be left out.", "The remaining notes are on the crystal's structure and ground state.", "The gap in r²SCAN is typically 20 to 30% too narrow, by our tests."], "caution": "Some of these results are doubtful; see the notes after them.", "structure": {"cell": {"a": 11.449}, "sites": [["Mg", "24c", 0.125, 0, 0.25], ["Al", "16a", 0, 0, 0], ["Si", "24d", 0.375, 0, 0.25], ["O", "96h", 0.033, 0.5506, 0.3467]], "relaxed_in": "r²SCAN", "starting_structure": "a measured one from the Crystallography Open Database"}, "values": {"host_band_gap_eV": 7.05, "stable_charges": null, "transition_levels": [{"charges": "+3/+2", "above_valence_band_eV": null, "below_conduction_band_eV": null}, {"charges": "+2/+1", "above_valence_band_eV": null, "below_conduction_band_eV": null}, {"charges": "+1/-1", "above_valence_band_eV": null, "below_conduction_band_eV": null}, {"charges": "-1/-3", "above_valence_band_eV": 1.97, "below_conduction_band_eV": 5.08}]}, "ground_state": {"method": "r²SCAN", "program": "our DFT code", "energy_above_hull_meV_per_atom": 17, "magnetic_order": "none"}, "notes_on_the_results": {"notes": ["Charges from +3 to −3 were calculated, in a supercell of 80 atoms whose images lie 9.9 Å apart. There, at one mean-value k-point, away from Γ, VASP relaxed 47 defect structures with PBEsol, and then, with r²SCAN, the best at each charge that the defect held. A relaxation stops, often at its first step in the second functional, once it is predicted to gain under 4 meV more in the first or 8 meV in the second, and that gain is counted. One that runs out of steps may have up to 50 meV left. The size correction (after Kumagai and Oba) uses a static permittivity of 13.1.", "As the Fermi level rises through the gap, the defect's charge seems to go from +3 to +2, then +1, then −1, then −3. (+3/+2) isn't settled, and came out 0.51 eV above the valence-band top and 6.55 eV below the conduction-band bottom. (+2/+1) isn't settled, and came out 0.51 eV above the valence-band top and 6.54 eV below the conduction-band bottom. (+1/−1) isn't settled: at a charge of 0, its hole might trap itself in so polar a crystal, and no distortion that would trap it was calculated. Whatever that state's energy, the charges +1 and −1 cross 1.43 eV above the valence-band top and 5.63 eV below the conduction-band bottom, so the acceptor level is at least that deep. The charge of +1 may not be stable at all, since the state at a charge of 0 may lie lower. (−1/−3) lies 1.97 eV above the valence-band top and 5.08 eV below the conduction-band bottom. It takes more than one electron at once (negative U), and there the charge −2 lies 0.28 eV higher.", "Counting from the valence-band top, the study from r²SCAN's energies, in the same gap, has (+3/+2) at 0.52 eV; (+2/+1) at 0.99 eV; (+1/−2) unsettled at 1.40 eV; (−2/−3) at 2.62 eV. That study's energy at a charge of −2 isn't plain r²SCAN's, whose self-interaction tends to spread a carrier. The trapped hole's energy is taken from its orbital, as calculated in the same structure without that carrier. Not all of that study's levels are settled.", "At a charge of −3, its 6 nearest O (at first 1.89 Å away) move about 0.2 Å outwards. At a charge of −1, its 6 nearest O (at first 1.89 Å away) move by up to 0.3 Å outwards and 0.3 Å inwards, and two O have formed a bond of 1.48 Å. At a charge of +1, one O atom nearby moves 1.5 Å towards the site, and then has 2 O at 1.48 Å. At a charge of +2, with one unpaired electron and 64% of the atoms' spin on two O, one O atom nearby moves 1.5 Å towards the site, and then has 2 O at 1.45 to 1.48 Å. At a charge of +3, with two unpaired electrons and 66% of the atoms' spin on two O, one O atom nearby moves 1.5 Å, and then has 2 O at 1.45 Å.", "At a charge of +1, HSE06 leaves a force of 1.5 eV/Å, net of any in the perfect cell, on an atom, so that state might gain up to some tenths of an eV by relaxing. With self-interaction taken out, the study in r²SCAN traps a hole 2.62 eV from the valence-band top, at a charge of −2. Methods can differ by half an eV or more on such a carrier, even on one structure.", "The study in r²SCAN has these doubts, which the hybrid hasn't tested. With the Fermi level at the conduction-band bottom, Mg on Al's site and a distant vacancy of Mg together cost 2.0 eV less, so there this vacancy may turn into such a pair. With the Fermi level at the valence-band top, Si on Al's site and a distant vacancy of Si together cost 5.5 eV less, so there this vacancy may turn into such a pair.", "HSE06 often makes so wide a gap too narrow, by a few tenths of an eV or, in the widest, by over 2 eV, so levels may lie further from one edge or both than is given, and one just inside the true gap may be missed."]}, "run_times": {"this_property": ["Our DFT code, r²SCAN single point (80 atoms, 3×3×3 k-mesh): 8 s on 16 vCPUs (AMD EPYC).", "Our DFT code, HSE06 single point (80 atoms, 2×2×2 k-mesh): 2.9 min on 16 vCPUs (AMD EPYC).", "Our DFT code, r²SCAN single point with band energies (80 atoms, 3×3×3 k-mesh, bands at 4 k-points): 12 s on 16 vCPUs (AMD EPYC).", "Our DFT code, r²SCAN DFPT Γ-point phonons, permittivity and Born charges with their ground state (80 atoms, 3×3×3 k-mesh, further k-points of its own for the field's response): 2.5 min on 16 vCPUs (AMD EPYC).", "pydefect, finite-size charge corrections, 65 runs: 2 to 3 s each on 4 vCPUs, summing to 2.3 min.", "Its runs, timed or not, include those on the perfect crystal, and the semilocal search for the defect's structures."]}}